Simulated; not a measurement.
{"subject": "A step of wet etching: the Ge–Ge bond of GeH₂(GeH₃)–GeH₃, attacked in water by H₂O₂, as an oxidant, with no further water molecules", "context": "The cluster is a free molecule that stands for one site of germanium, with no lattice to hold it. The etchant is met in peroxide baths. Clusters and etchants are crossed systematically, so this needn't be a workable etch, and one step's rate isn't a film's etch rate.", "cluster_smiles": "[GeH3][GeH2:1][GeH3:2]", "etchant_smiles": "[OH:3][OH:4]", "numbered_atoms": "1 is the centre, 2 leaves it, and 3 or an atom like it attacks, and parts from 4. Protons on N, O, S and halogens are free to move, so the names are of the starting forms.", "total_charge": 0, "method": {"search": "A learned potential (OrbMol-v2), with a correction for the solvent that we fitted to DFT, searched at random for the complexes, intermediates and saddles, with protons passing directly or by way of the other molecules. It kept only paths on which the named etchant breaks the named bond, though a water may bind the centre too, and which leave the cluster's other bonds whole. So an attack by another of the molecules, on another bond or on a capping group may be faster. Most of that search ran on a quicker network that we taught to copy the potential, which then refined the lowest. All structures are closed shells, so no path by way of radicals, or of the solid's own electrons and holes, was searched.", "structures_and_vibrations": "B3LYP-D4 in PySCF, in a C-PCM continuum of water with SMD's radii (but at least 2 Å for metals), then converged the lowest candidates, followed each saddle downhill to both its ends by relaxations in short steps, and gave the vibrations, by differences of its forces. Its basis is def2-SVP on H to F, and def2-TZVP on heavier atoms without the main groups' f functions, with diffuse functions on N, chalcogens and halogens. Every structure, vibration and energy here is from DFT or beyond. ", "energies": "Final energies are single points by PySCF, in the def2-TZVPD basis with density fitting, in SMD's continuum of water at 25 °C, with SMD18's radii for Br and I and at least 2 Å for each metal. Elements past Kr have def2's scalar-relativistic core potentials, and there is no other relativity, no spin–orbit coupling and no counterpoise correction. The second continuum is C-PCM, with 1.2 times the van der Waals radii (1.32 Å for H, and at least 2.4 Å for metals) and no surface tensions. The values in a vacuum are on the same structures. There most ions with two or more negative charges don't bind their last electrons, which only the basis holds in. CCSD(T) is a composite estimate of its basis limit in a vacuum, with ωB97M-V's solvation energy added: Hartree–Fock in quadruple zeta, MP2's correlation extrapolated from triple and quadruple zeta (both by PySCF), and Psi4's DLPNO-CCSD(T) less its local MP2 in triple zeta, with its normal cut-offs, but for a tight one on pairs and looser ones on triples. The bases are jun-cc-pV(n+d)Z for H, B to F and Al to Cl, cc-pwCVnZ for the d block, and aug-cc-pwCVnZ less its highest diffuse shell for the heavier p block, with core potentials from Cu on. The d block's outer cores and the heavier p block's d shells are correlated, and other cores are frozen. On 14 small reactions of ours, the local approximation was 0.014 eV (0.6% of their mean size) from canonical CCSD(T) on average, and at most 0.04 eV (3%), and bound every complex a little too weakly.", "charges_and_bond_orders": "Charges, Wiberg's bond orders (both in intrinsic atomic orbitals) and frontier levels are ωB97M-V's in SMD. Atoms are numbered by their lines in that point's own structure, and angles are in degrees.", "free_energies": "A free energy adds to each method's energy the zero-point and thermal terms of a rigid rotor and harmonic oscillator, with Grimme's free-rotor entropy for soft modes, at 1 mol/L. Each state is the lowest arrangement that was found for it, with no symmetry number or entropy of conformers, so values are for one bond. Changes of conformer and of hydrogen bonds, the moves of protons away from an intermediate's centre or within the reactants' and products' complexes, and a metal's uptake of water are all taken to be fast.", "barriers_and_rates": "The barrier is the largest rise in free energy along the path, from the separate reactants, their complex, or any intermediate that is reached before that rise's top. B3LYP-D4, with estimated thermal terms, judges which minima off the path are so reached. But where such a minimum seemed deep enough to raise the barrier, and its way in lay within about 30 kJ/mol of that top, ωB97M-V at 25 °C settles it for all methods. Every method's barrier is along the path that is lowest by ωB97M-V, which needn't be its own lowest. Rates are Eyring's, with no tunnelling or recrossing. The continuum is that of pure water at 25 °C at every temperature, which is a rough stand-in for a hot or concentrated bath, and its own entropy is counted in the energy. Bringing molecules together costs a gas's entropy here, so a barrier from the separate reactants probably grows too fast with temperature, by roughly 15 kJ/mol in 100 K, and these rates give no reliable activation energy."}, "known_errors": "These calculations missed their check against measurements, in every method. On 31 measured rates of molecules in water, ωB97M-V's barriers are 13 kJ/mol (17%) off on average, which is over a hundredfold in rate. It orders 49 of 53 clearly different pairs of molecules' rates rightly, but its differences are about as far off as the measured ones are large. Against 19 etch rates of Si, Ge and their compounds, each taken as one site's barrier, it's 27 kJ/mol (30%) off, and orders only 16 of 21 clear pairs rightly, so it doesn't predict selectivities. Its 22 activation energies are 30 kJ/mol (51%) too low on average. No molecule tested an oxidation, fluoride's attack on Si, or any bond of Si or Ge but Si–O, and nothing tested HfO₂, ZrO₂, a low-k film or any III–V compound but AlN. For bonds of Ge, ωB97M-V rightly makes SiGe slower than Si in TMAH, but with a barrier 40 kJ/mol (46%) too high. That of Ge in H₂O₂ is 57 (83%) too high, which wrongly makes it slower than Si there, though it really etches far faster. In our oxidations by peroxides, ωB97M-V is on average 14 kJ/mol (about 12% of the barrier) above CCSD(T) at 100 highest saddles whose O–O is over 1.7 Å, by up to 49, but on average level with it at 292 shorter ones. So a barrier with a long O–O is probably too high, and its choice between two mechanisms with unlike O–O lengths is unreliable. The products' complex is the lowest oxidised form that was found, which may lie further steps beyond the last saddle. In our own tests, three new searches in place of the one, with an earlier and less thorough way of following them up, moved 102 barriers by 4 kJ/mol (6%) on average, 13 of them by over 10, and by at most 26. Converging and vibrating the structures again in a triple-zeta basis on every atom moved 21 smaller cases' barriers by 1.2 kJ/mol (1.4%) on average, and by at most 4. The forces leave out the grid's response. Adding it, on a finer grid, moved 34 structures' free energies by 0.3 kJ/mol on average (0.4% of a typical barrier), and by at most 3.", "separate_reactants": {"about": "The zero of every level is the cluster alone at 1 mol/L, and the etchant together with its waters at 1 mol/L, each in the continuum.", "cluster": {"centre": "Ge2", "centre's_charge": 0.15, "centre's_neighbours": [{"atoms": "Ge2–Ge3", "group": "GeH₃, which leaves", "length_ang": 2.437, "bond_order": 0.99, "charge": 0.28}, {"atoms": "Ge2–Ge1", "group": "GeH₃", "length_ang": 2.437, "bond_order": 0.99, "charge": 0.28, "angle_from_the_leaving_atom": 111}, {"atoms": "Ge2–H7", "group": "H", "length_ang": 1.546, "bond_order": 0.97, "charge": -0.08, "angle_from_the_leaving_atom": 110}, {"atoms": "Ge2–H8", "group": "H", "length_ang": 1.546, "bond_order": 0.97, "charge": -0.08, "angle_from_the_leaving_atom": 110}], "highest_filled_eV": -9.348, "lowest_empty_eV": 1.337}, "etchant_with_its_waters": {"molecules": "H₂O₂", "highest_filled_eV": -11.166}}, "mechanism": "oxidation in one step", "lowest_path_found": [{"point": "the reactants' complex", "molecules": "Ge₃H₈ + H₂O₂", "free_energy_at_25_C_kJ_per_mol": {"ωB97M-V": 22.4, "PBE0-D3(BJ)": 20.7, "r²SCAN-D4": 22.3, "LC-ωPBE-D3(BJ)": 23.1, "ωB97M-V in C-PCM": 33.2}, "energy_without_thermal_terms_by_ωB97M-V_kJ_per_mol": -15.2, "centre": "Ge2", "centre's_charge": 0.14, "centre's_neighbours": [{"atoms": "Ge2–Ge3", "group": "GeH₃, which leaves", "length_ang": 2.437, "bond_order": 0.99, "charge": 0.28}, {"atoms": "Ge2–Ge1", "group": "GeH₃", "length_ang": 2.435, "bond_order": 1.0, "charge": 0.29, "angle_from_the_leaving_atom": 112}, {"atoms": "Ge2–H9", "group": "H", "length_ang": 1.546, "bond_order": 0.97, "charge": -0.07, "angle_from_the_leaving_atom": 109}, {"atoms": "Ge2–H10", "group": "H", "length_ang": 1.544, "bond_order": 0.97, "charge": -0.08, "angle_from_the_leaving_atom": 110}], "imaginary_modes_counted_as_real_per_cm": ["44i"]}, {"point": "saddle 1", "what": "Between the two ends of its descents, Ge2–O4 forms, Ge3–O4 forms, Ge2–Ge3 breaks, O4–O5 breaks and H14 moves from O4 to O5.", "unstable_mode_per_cm": "511i", "that_mode_mostly_changes": ["O4–O5", "Ge2–O4", "Ge3–O4"], "free_energy_at_25_C_kJ_per_mol": {"ωB97M-V": 188.6, "PBE0-D3(BJ)": 158.0, "r²SCAN-D4": 114.3, "LC-ωPBE-D3(BJ)": 221.5, "ωB97M-V in C-PCM": 193.5}, "energy_without_thermal_terms_by_ωB97M-V_kJ_per_mol": 153.7, "centre": "Ge2", "centre's_charge": 0.28, "centre's_neighbours": [{"atoms": "Ge2–Ge3", "group": "GeH₃(O), which leaves", "length_ang": 2.646, "bond_order": 0.62, "charge": 0.42}, {"atoms": "Ge2–Ge1", "group": "GeH₃", "length_ang": 2.467, "bond_order": 0.92, "charge": 0.27, "angle_from_the_leaving_atom": 95}, {"atoms": "Ge2–O4", "group": "OH(Ge)(O)", "length_ang": 2.343, "bond_order": 0.27, "charge": -0.45, "hydrogen_bonds_accepted": 0, "angle_from_the_leaving_atom": 56}, {"atoms": "Ge2–H9", "group": "H", "length_ang": 1.54, "bond_order": 0.96, "charge": -0.07, "angle_from_the_leaving_atom": 121}, {"atoms": "Ge2–H10", "group": "H", "length_ang": 1.539, "bond_order": 0.96, "charge": -0.08, "angle_from_the_leaving_atom": 111}], "other_changing_bonds": [{"atoms": "Ge3–O4", "length_ang": 2.344, "bond_order": 0.26}, {"atoms": "O4–O5", "length_ang": 1.84, "bond_order": 0.6}]}, {"point": "the products' complex", "molecules": "Ge₃H₈O + H₂O", "free_energy_at_25_C_kJ_per_mol": {"ωB97M-V": -333.3, "PBE0-D3(BJ)": -319.2, "r²SCAN-D4": -328.1, "LC-ωPBE-D3(BJ)": -331.0, "ωB97M-V in C-PCM": -326.6}, "energy_without_thermal_terms_by_ωB97M-V_kJ_per_mol": -371.7, "centre": "Ge2", "centre's_charge": 0.69, "centre's_neighbours": [{"atoms": "Ge2–Ge3", "group": "GeH₃(O), which leaves", "length_ang": 3.254, "bond_order": 0, "charge": 0.81}, {"atoms": "Ge2–Ge1", "group": "GeH₃", "length_ang": 2.438, "bond_order": 0.96, "charge": 0.25}, {"atoms": "Ge2–O5", "group": "O(Ge)", "length_ang": 1.829, "bond_order": 0.72, "charge": -0.91, "hydrogen_bonds_accepted": 1}, {"atoms": "Ge2–H9", "group": "H", "length_ang": 1.545, "bond_order": 0.93, "charge": -0.1}, {"atoms": "Ge2–H10", "group": "H", "length_ang": 1.54, "bond_order": 0.95, "charge": -0.09}]}], "barrier": {"at_25_C_kJ_per_mol": {"ωB97M-V": 188.6, "PBE0-D3(BJ)": 158.0, "r²SCAN-D4": 114.3, "LC-ωPBE-D3(BJ)": 221.5, "ωB97M-V in C-PCM": 193.5}, "range_over_the_methods_kJ_per_mol": 107.2, "that_range_as_percent_of_ωB97M-V's_barrier": 57, "by_ωB97M-V_it_runs": "from the separate reactants to saddle 1", "its_parts_by_ωB97M-V_kJ_per_mol": {"energy_in_a_vacuum": 155.0, "the_continuum": -1.3, "zero_point_energy": -2.7, "thermal_enthalpy": 2.5, "minus_T_times_entropy": 35.1}, "the_same_rise_by_the_structures'_B3LYP-D4_kJ_per_mol": 143.2}, "rates": [{"celsius": 25, "barrier_by_ωB97M-V_kJ_per_mol": 188.6, "log10_of_the_rate_per_second_with_1_mol_per_L_of_etchant": {"ωB97M-V": -20.3, "PBE0-D3(BJ)": -14.9, "r²SCAN-D4": -7.2, "LC-ωPBE-D3(BJ)": -26.0, "ωB97M-V in C-PCM": -21.1}, "log10_of_the_dilute_rate_constant_from_the_separate_reactants_by_ωB97M-V_L_per_mol_s": -20.3}, {"celsius": 80, "barrier_by_ωB97M-V_kJ_per_mol": 195.5, "log10_of_the_rate_per_second_with_1_mol_per_L_of_etchant": {"ωB97M-V": -16.0, "PBE0-D3(BJ)": -11.5, "r²SCAN-D4": -5.0, "LC-ωPBE-D3(BJ)": -20.9, "ωB97M-V in C-PCM": -16.8}}], "net_reaction": {"about": "That bond's reaction with the neutral reagent, between separate molecules in the continuum with no explicit water, each at 1 mol/L but for water, which is pure. The path's own products may differ from these, as by taking up water. Against eight measured equilibria, ωB97M-V's net reactions are 28 kJ/mol (109%) too favourable for the four in which HF replaces a borate's OH, and 6 (47%) off on average for the rest.", "smiles": "OO + [GeH3][GeH2][GeH3] >> O + [GeH3][O][GeH2][GeH3]", "free_energy_at_25_C_kJ_per_mol": {"ωB97M-V": -341.5, "PBE0-D3(BJ)": -325.2, "r²SCAN-D4": -334.5, "LC-ωPBE-D3(BJ)": -339.6, "CCSD(T)": -347.4, "ωB97M-V in C-PCM": -335.0}, "energy_without_thermal_terms_by_ωB97M-V_kJ_per_mol": -354.6}, "starts_in_the_search": 11385, "doubts": ["Some of these results are doubtful; see the notes after them."], "series": ["Ge–GeH₃, with H or GeH₃ on the centre, in which what changes is the number of GeH₃ groups on the centre", "Ge(GeH₃)–GeH₃, with H or OH on the centre, in which what changes is the number of OH groups on the centre", "Ge(GeH₃)–GeH₃, with H or F on the centre, in which what changes is the number of F groups on the centre", "MH₂ with two M′H₃ groups, one of which leaves, in which what changes is the elements M and M′", "GeH₂(GeH₃)–GeH₃ with each etchant"], "structures_ang": {"the separate cluster": ["Ge 0.078 -1.775 1.013", "Ge -0.942 0.286 0.205", "Ge 0.616 1.564 -1.163", "H 1.325 -1.458 1.865", "H -0.905 -2.591 1.881", "H 0.518 -2.656 -0.175", "H -2.202 -0.053 -0.624", "H -1.400 1.145 1.406", "H -0.028 2.865 -1.689", "H 1.074 0.728 -2.376", "H 1.867 1.945 -0.344"], "the reactants' complex": ["Ge 1.702 1.066 -0.863", "Ge 1.154 -0.746 0.668", "Ge -0.861 -0.285 1.959", "O -1.745 -0.997 -1.791", "O -2.081 0.396 -1.880", "H 3.016 0.785 -1.622", "H 1.856 2.394 -0.095", "H 0.596 1.270 -1.925", "H 2.341 -0.936 1.640", "H 0.986 -2.067 -0.114", "H -2.122 -0.454 1.083", "H -0.989 -1.248 3.158", "H -0.847 1.161 2.494", "H -1.803 -1.168 -0.832", "H -1.203 0.827 -1.879"], "saddle 1": ["Ge 0.746 -1.072 -2.459", "Ge 0.291 0.623 -0.726", "Ge -0.546 -1.117 1.084", "O -0.251 1.174 1.486", "O -0.563 2.513 2.708", "H 1.231 -0.372 -3.747", "H -0.536 -1.872 -2.763", "H 1.837 -2.041 -1.963", "H 1.585 1.429 -0.508", "H -0.857 1.543 -1.175", "H 0.199 -1.334 2.408", "H -0.284 -2.360 0.191", "H -2.058 -0.928 1.263", "H 0.660 1.121 1.839", "H -1.454 2.693 2.363"], "the products' complex": ["Ge -0.432 2.314 -1.053", "Ge 0.444 0.056 -1.342", "Ge -1.415 -1.235 0.995", "O 2.373 -1.056 1.805", "O 0.184 -0.881 0.206", "H -1.969 2.284 -0.955", "H -0.028 3.191 -2.254", "H 0.140 2.935 0.236", "H -0.268 -0.737 -2.459", "H 1.972 -0.002 -1.529", "H -2.037 0.104 1.427", "H -1.055 -2.127 2.192", "H -2.295 -1.961 -0.037", "H 2.810 -1.882 1.550", "H 1.576 -1.005 1.219"]}, "notes_on_the_results": {"doubts": ["For saddle 1: Its closed shell is unstable: letting the spins polarise lowers PBE0's energy by 0.03 eV in a small basis, but the energies are the closed shell's.", "The structures' own method gives a barrier 45 kJ/mol lower, so ωB97M-V's own saddle may lie elsewhere."]}, "run_times": ["search by a learned potential (OrbMol-v2) plus a model of solvation, 3 runs (11 to 15 atoms): 83 to 730 s each on 16 vCPUs (AMD EPYC).", "convergence of saddles, with the descents to their ends, by B3LYP-D4 in C-PCM water, in PySCF (15 atoms): 576 s on 8 vCPUs (AMD EPYC).", "relaxation of the lowest candidates by B3LYP-D4 in C-PCM water, in PySCF, 2 runs (15 atoms): 167 to 228 s each on 8 vCPUs (AMD EPYC).", "vibrations by B3LYP-D4 in C-PCM water, in PySCF, 4 runs (12 to 15 atoms): 108 to 217 s each on 16 vCPUs (AMD EPYC, Intel Xeon).", "relaxation of the lowest candidates by B3LYP-D4 in C-PCM water, in PySCF, 4 runs (3 to 12 atoms): 17 to 158 s each on 4 vCPUs (AMD EPYC, Intel Xeon).", "vibrations by B3LYP-D4 in C-PCM water, in PySCF, 3 runs (3 to 11 atoms): 7 to 227 s each on 4 vCPUs (AMD EPYC).", "search by a learned potential (OrbMol-v2) plus a model of solvation, 2 runs (3 to 4 atoms): 10 to 60 s each on 4 vCPUs (AMD EPYC).", "def2-TZVPD single points in PySCF, in four functionals in SMD water, and in ωB97M-V also in C-PCM and a vacuum, 7 runs (3 to 15 atoms): 18 to 386 s each on 4 vCPUs (AMD EPYC, Intel Xeon)."]}